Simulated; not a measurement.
{"formula": "MnNi2Au", "space_group": "P4/mmm", "property": "magnetic moments under pressure", "method": {"name": "r²SCAN, from cells of slightly less and more volume with the shape and atoms relaxed, at 0 K", "program": "dft", "known_error": "In our tests of r²SCAN on three strongly magnetic metals, the net moment's fall with pressure was within 12% of the measured one in two of them, but three times too small in YFe₂, and in 29 crystals whose d ln m/d ln V was 1 or more, another meta-GGA found no magnetic order in half, and typically differed by a factor of two in the rest."}, "notes": ["The values leave out spin–orbit coupling.", "The remaining notes are on the crystal's structure and ground state.", "r²SCAN can give a metal moments that are too large, or that the real one lacks, and can choose the wrong order."], "values": {"log_moment_slope_with_log_volume": 0.55, "hydrostatic_bulk_modulus_GPa": 171}, "structure": {"cell": {"a": 3.79, "c": 3.633}, "sites": [["Mn", "1a", 0, 0, 0], ["Ni", "2e", 0, 0.5, 0.5], ["Au", "1c", 0.5, 0.5, 0]], "relaxed_in": "r²SCAN", "starting_structure": "a calculated one from the Alexandria database"}, "ground_state": {"method": "r²SCAN", "program": "dft", "energy_above_hull_meV_per_atom": 43, "magnetic_order": "ferromagnetic"}, "notes_on_the_results": {"notes": ["With 2% less and more volume (steps of 0.02 in ln V), and the shape and atoms relaxed, in the same magnetic order, the pressure changes by +3.57 and −3.25 GPa, which is a bulk modulus of 171 GPa. Each 1% of volume changes a by 0.32% and c by 0.37%.", "The integral of the spin density's size, which is 1.49 μB per atom, changes by −1.16% when squeezed and by +1.02% when stretched, so d ln m/d ln V is 0.55. The net moment changes by −0.053 and +0.044 μB per formula unit."]}, "run_times": {"this_property": ["r²SCAN relaxation in a fixed cell, 7 runs (4 atoms, 3,888 k-points, spin-polarised, 1 step): 9 to 17 s each on 16 vCPUs (AMD EPYC), summing to 87 s."]}}